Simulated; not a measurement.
{"formula": "V5Se2S2", "space_group": "C2/m", "property": "relaxed structure and formation energy", "method": {"name": "r²SCAN", "program": "dft", "known_error": "On magnetic metals in our tests, it missed measured formation enthalpies by 0.08 eV per atom and volumes by 2% on average. Its competing phases and elements may have used any of our builds. Put on one zero, their energies agreed within 0.13 meV per atom in nine of ten, but about one magnetic run in fifty ended in another state."}, "notes": ["A learned potential took the relaxation's first steps, and DFT finished it. No distortion of lower symmetry was looked for, except any that an order of spins or orbitals brings, so the crystal may be unstable against one.", "The hull is built from a list of measured and predicted phases of these elements, in the same method. Most of those were relaxed by a learned potential and then loosely by DFT, which in a few left the potential's cell as it was.", "In our tests the cohesive energies of 22 transition metals missed by 0.4 eV per atom on average, and a compound carries its elements' errors in proportion.", "A label such as V1 counts that element's sites, in the structure's order.", "The formation energy is relative to bcc V, trigonal Se and orthorhombic S₈.", "Our list of phases has no other structure of this formula, so none was compared.", "r²SCAN can give a metal moments that are too large, or that the real one lacks, and can choose the wrong order.", "r²SCAN's large moments on V made several metals' volumes over 5% too large in our tests."], "caution": "Some of these results are doubtful; see the notes after them.", "structure": {"cell": {"a": 12.967, "b": 3.516, "c": 9.103, "beta": 133.08}, "sites": [["V", "2a", 0, 0, 0], ["V", "4i", 0.3112, 0, 0.6975], ["V", "4i", 0.3813, 0, 0.0777], ["Se", "4i", 0.0626, 0, 0.3463], ["S", "4i", 0.2564, 0, 0.1873]], "relaxed_in": "r²SCAN", "before_relaxation": {"source": "a calculated one, made by putting other elements into a structure from the Materials Project or the Crystallography Open Database and relaxing it with the learned potential PET-OMat", "space_group": "C2/m", "cell": {"a": 12.753, "b": 3.261, "c": 8.917, "beta": 133.05}, "sites": [["V", "2a", 0, 0, 0], ["V", "4i", 0.3081, 0, 0.6889], ["V", "4i", 0.3741, 0, 0.0746], ["Se", "4i", 0.0574, 0, 0.3488], ["S", "4i", 0.2596, 0, 0.1963]]}}, "values": {"formation_energy_eV_per_atom": -0.975, "energy_above_hull_meV_per_atom": 83, "cohesive_energy_eV_per_atom": 4.79, "band_gap_eV": 0.0, "states_at_fermi_level_per_eV_per_atom": 0.06, "unenhanced_sommerfeld_coefficient_mJ_per_K2_per_mol_of_atoms": 0.15, "density_g_per_cm3": 5.22, "volume_Å3_per_atom": 16.84, "magnetic_order": "antiferromagnetic", "kind_of_order_is_decided_in_this_method": true, "net_moment_μB_per_formula_unit": 0.0, "dimensions_of_bonding": 3, "is_polar": false, "nearest_neighbours_Å": {"V–S": 2.41, "V–Se": 2.56}, "neighbours": {"V1": "2 S at 2.49 Å, 2 Se at 2.66 Å and 8 V at 2.73 Å", "V2": "2 S at 2.49 Å, 3 Se (1 at 2.56 and 2 at 2.61 Å) and 6 V at 2.73 to 3.28 Å", "V3": "3 S (1 at 2.41 and 2 at 2.49 Å), 2 Se at 2.60 Å and 6 V at 2.73 to 3.18 Å", "Se": "6 V at 2.56 to 2.66 Å", "S": "6 V (1 at 2.41 and 5 at 2.49 Å)"}, "lowest_mixture_of_other_formulas": [{"formula": "VS", "space_group": "P6_3/mmc", "share_of_atoms": 0.444, "formation_energy_eV_per_atom": -1.319, "structure_is_from": "the Materials Project"}, {"formula": "VSe", "space_group": "P6_3/mmc", "share_of_atoms": 0.444, "formation_energy_eV_per_atom": -1.059, "structure_is_from": "the Materials Project"}, {"formula": "V", "share_of_atoms": 0.111}], "energy_above_that_mixture_meV_per_atom": 83}, "notes_on_the_results": {"notes": ["The states at the Fermi level are averaged over about 0.1 eV. Its bands overlap so little that this average may be what gives it most of them, so they and the Sommerfeld coefficient are only rough.", "Through its 2 Se and 2 S, V1 shares edges with 8 V, and corners with 4 V (V–S/Se–V 126 to 132°). Through its 3 Se and 2 S, V2 shares edges with 8 V, and corners with 9 V (V–S/Se–V 125 to 137°). Through its 2 Se and 3 S, V3 shares edges with 8 V, and corners with 9 V (V–S/Se–V 125 to 137°).", "Any gap is under 0.05 eV, as the valence and conduction bands touch or nearly do. They are at most 0.03 eV apart.", "Its bands, in r²SCAN, touch or overlap only slightly, and that functional can close a real gap."]}, "run_times": {"relaxation_and_ground_state": ["The learned potential PET-OMat, first guess at the structure, which DFT may not use (9 atoms): 8 s on 4 vCPUs (AMD EPYC).", "r²SCAN single point, 2 runs (9 atoms): 13 s (81 k-points, spin-polarised) and 13 s (324 k-points, light settings) on 4 vCPUs (AMD EPYC).", "r²SCAN single point, 22 runs (spin-polarised): from 7 s (9 atoms, 324 k-points, light settings) to 47 s (18 atoms, 288 k-points) on 16 vCPUs (AMD EPYC), summing to 6.4 min.", "r²SCAN relaxation, 5 runs (spin-polarised): from 17 s (18 atoms, 126 k-points, 3 steps) to 1.7 min (18 atoms, 168 k-points, 12 steps) on 16 vCPUs (AMD EPYC), summing to 4.0 min.", "r²SCAN single point, 23 runs (spin-polarised, light settings): from 26 s (18 atoms, 162 k-points) to 3.2 min (9 atoms, 324 k-points) on 16 vCPUs (AMD EPYC), summing to 36 min.", "r²SCAN single point with band energies, 2 runs (18 atoms, 288 k-points, spin-polarised): 43 s (bands at 35 k-points) and 53 s (bands at 219 k-points) on 16 vCPUs.", "Together these used 13 vCPU-hours."]}}